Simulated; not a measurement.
{"series": "one dangling bond's passivants (at H159, a dangling bond on Ga, backed by three N) in a stack of Al₂O₃ on Al₀.₂₅Ga₀.₇₅N(0001), by the passivant", "what_changes": "the passivant", "about": "These values are gathered from the members' own records, and the series may have further members that aren't given here. A pair of members is compared in the methods that have both. The methods disagree on it if two put it in opposite orders, each by more than any stated margin, and it's otherwise too close to tell if one is within that margin. Signs are counted likewise. A percentage is null where the mean size is within the margin. Agreement between methods doesn't show that they're right.", "quantities": [{"quantity": "the binding energy against the free atoms or radicals, in eV, with the Fermi level at mid-gap in Al₀.₂₅Ga₀.₇₅N", "methods_and_checks": ["Plane-wave PAW DFT, with waves that fade out about a cutoff of 510 eV and end at 561, the one k-point (¼, ¼, ¼) and 0.01 eV of Gaussian smearing. The meta-GGA r²SCAN and the screened hybrid HSE06 each relaxed all the atoms, at a fixed lattice. The learned potential PET-MAD proposed the forms. Each defect is in its lowest held charge, and a group such as OH is whole unless a note says otherwise. A layer's band edges are calculated apart, in the same functional on a k-mesh, and lined up by the potential at its inner atoms. They are the bulk material's, and lack a thin layer's confinement, though a monolayer's are those of the lone sheet. A crystal's have r²SCAN's shift from spin–orbit coupling, which nothing else has, and a glass's lie in the tails of its bands. Against 10 measured activation energies of H₂'s reaction with dangling bonds and of the H's loss, with zero-point terms, HSE06 was 0.35 eV off on average (16% of their size). That missed our marks, but beat predicting no change between like cases. The others' mean misses were: HISS 0.36 eV (17%), r²SCAN 0.39 eV (18%). At the Si and Ge of a channel, its barriers counted from H₂ in the gas were on average 0.33 eV too low (21%), and its energies to free an H atom 0.48 eV too high (18%). Some of the measured barriers count from H₂ dissolved in the oxide, which could move that first error by 0.1 eV (6%) either way. Those are all in Si, SiGe, SiC or SiO₂, and no other material's, passivant's or step's energy was checked. r²SCAN's anharmonic X–H stretches were on average 2.6% from 12 measured ones, some of them on free surfaces. That failed our check, as it did no better between like cases than predicting no change. Against 10 measured levels of dangling bonds at Si and SiC under SiO₂, HSE06 was 0.58 eV off on average (28% of the gap). That failed our check, as it did no better between like cases than predicting no change. On Si its +1/0 levels were on average 0.31 eV too low (28%), and its 0/−1 levels 0.13 eV too high (12%). On SiC those of a C adatom over a second-layer C, which may not be the measured centre, were 2.01 eV too high (62%). On the hollow site, which was tried afterwards, its +1/0 level was 0.43 eV too low (13%), and its 0/−1 level 0.92 eV too high (28%). Against 46 measured levels of main-group defects in bulk crystals, placed in the middle of such stacks' channels, HSE06 gave a value for 43, and was 0.13 eV off on average (7% of the gap). That missed our marks, but beat predicting no change between like cases. Against 24 measured levels of transition metals placed likewise, HSE06 was 0.18 eV off on average (13% of the gap). That passed our check. Against 9 measured levels in insulators, which are less surely assigned, HSE06 gave a value for 7, and was 0.54 eV off on average (8% of the insulator's calculated gap), mostly too low. That missed our marks, but beat predicting no change between like cases. Against 36 measured valence offsets at insulators, HSE06 was 0.73 eV off on average (36% of their size), mostly too low. That missed our marks, but beat predicting no change between like cases. HSE06's isotropic hyperfine couplings were a median of 22% from 9 measured ones. That missed our marks, but beat predicting no change between like cases. For Al₂O₃ on Al₀.₂₅Ga₀.₇₅N(0001), the HSE06 barrier for holes from Al₀.₂₅Ga₀.₇₅N into amorphous Al₂O₃, at its (0001) face, is 0.77 eV (77%) under the median of 2 laboratories' measurements. For Al₂O₃ on Al₀.₂₅Ga₀.₇₅N(0001), the HSE06 barrier for electrons from Al₀.₂₅Ga₀.₇₅N into amorphous Al₂O₃, at its (0001) face, is 0.64 eV (30%) under one laboratory's measurement. On Al₂O₃ on Al₀.₂₅Ga₀.₇₅N(0001): The disorder of so small a cell leaves a built-in field of about 0.6 V/nm in the film, in HSE06, which shifts its levels with depth. The Al₂O₃ has partly ordered, following the crystal, with its O in five planes, so it is no true glass, though its band edges are taken as the glass's."], "members": [{"member": "Br", "note": "At mid-gap HSE06 has the charge +1 when bare, and 0 with the passivant. The stack was built round an H atom at this site, so a larger passivant may have less room than one that was there as the insulator grew. In HSE06 the passivant isn't only a cap, as it also bonds to other atoms: in charge +2, Al271 and O272. Such a charge's energies aren't those of one bond.", "HSE06": 0.66, "HISS": 0.79, "r²SCAN": 1.13}, {"member": "Cl", "note": "At mid-gap HSE06 has the charge +1 when bare, and 0 with the passivant. The stack was built round an H atom at this site, so a larger passivant may have less room than one that was there as the insulator grew. In HSE06 the passivant isn't only a cap, as it also bonds to other atoms: in charge +2, N135. Such a charge's energies aren't those of one bond.", "HSE06": 1.77, "HISS": 1.89, "r²SCAN": 2.23}, {"member": "F", "note": "At mid-gap HSE06 has the charge +1 when bare, and 0 with the passivant. The stack was built round an H atom at this site, so a larger passivant may have less room than one that was there as the insulator grew. In HSE06 the passivant isn't only a cap, as it also bonds to other atoms: in charge 0, Al199. Such a charge's energies aren't those of one bond.", "HSE06": 4.32, "HISS": 4.49, "r²SCAN": 4.8}, {"member": "H", "note": "At mid-gap HSE06 has the charge +1 when bare, and 0 with the passivant. In HSE06's charge +2 the passivant has left the defect's own atoms, and bonds to O272. In HSE06's charge +1 the passivant has left the defect's own atoms, and bonds to O272. With the passivant: In HSE06's charge +2 and +1 every held start rebonded, so that the defect left the site at which it was made, or spread into the glass. A level to a charge that stayed includes that rearrangement, which needn't be undone when the carrier returns. With the passivant: In HSE06's charge +2 and +1 one of the stack's own H atoms has left its bond (Ga144–H159), which makes another defect. Its energy and levels include that reaction.", "HSE06": 2.09, "HISS": 2.17, "r²SCAN": 2.4}, {"member": "NH₂", "note": "At mid-gap HSE06 has the charge +1 when bare, and 0 with the passivant. The stack was built round an H atom at this site, so a larger passivant may have less room than one that was there as the insulator grew. In HSE06 the passivant isn't only a cap, as it also bonds to other atoms: in charge +2, O272; in charge 0, Al199. Such a charge's energies aren't those of one bond.", "HSE06": 1.99, "HISS": 2.1, "r²SCAN": 2.34}, {"member": "O", "note": "At mid-gap HSE06 has the charge +1 when bare, and −1 with the passivant. The stack was built round an H atom at this site, so a larger passivant may have less room than one that was there as the insulator grew. In HSE06 the passivant isn't only a cap, as it also bonds to other atoms: in charge +1, N135; in charge 0, Al199; in charge −1, Al148 and Al199. Such a charge's energies aren't those of one bond.", "HSE06": 3.75, "HISS": 3.73, "r²SCAN": 4.5}, {"member": "OH", "note": "At mid-gap HSE06 has the charge +1 when bare, and 0 with the passivant. The stack was built round an H atom at this site, so a larger passivant may have less room than one that was there as the insulator grew. In HSE06 the passivant isn't only a cap, as it also bonds to other atoms: in charge 0, Al199. Such a charge's energies aren't those of one bond.", "HSE06": 3.19, "HISS": 3.34, "r²SCAN": 3.61}, {"member": "S", "note": "At mid-gap HSE06 has the charge +1 when bare, and +1 with the passivant. The stack was built round an H atom at this site, so a larger passivant may have less room than one that was there as the insulator grew. In HSE06 the passivant isn't only a cap, as it also bonds to other atoms: in charge +2, O162; in charge +1, Al271 and O272; in charge 0, Al271; in charge −1, Al199 and Al271. Such a charge's energies aren't those of one bond. In HSE06's charge +5 the passivant has left the defect's own atoms, and bonds to O162, O165 and O256. In HSE06's charge +4 the passivant has left the defect's own atoms, and bonds to O162, O165 and O256. In HSE06's charge +3 the passivant has left the defect's own atoms, and bonds to O162 and O165. With the passivant: In HSE06's charge +5, +4 and +3 every held start rebonded, so that the defect left the site at which it was made, or spread into the glass. A level to a charge that stayed includes that rearrangement, which needn't be undone when the carrier returns. ", "HSE06": 1.55, "HISS": 1.57, "r²SCAN": 1.84}, {"member": "SH", "note": "At mid-gap HSE06 has the charge +1 when bare, and 0 with the passivant. The stack was built round an H atom at this site, so a larger passivant may have less room than one that was there as the insulator grew. In HSE06 the passivant isn't only a cap, as it also bonds to other atoms: in charge +2, O272; in charge +1, Al271. Such a charge's energies aren't those of one bond. In HSE06's charge +1 the group has come apart, as H287 has left it. With the passivant: In HSE06's charge +1 every held start rebonded, so that the defect left the site at which it was made, or spread into the glass. A level to a charge that stayed includes that rearrangement, which needn't be undone when the carrier returns. With the passivant: In r²SCAN charge +2 lies 1.09 eV lower, by its relaxation alone, once the defect has moved to a site nearby, which isn't counted here. With the passivant: In r²SCAN charge +1 lies 0.43 eV lower, by its relaxation alone, once the defect has moved to a site nearby, which isn't counted here. With the passivant: In charge +1 the atoms ended in different forms in HSE06 and r²SCAN, so part of their difference is one of structure.", "HSE06": 0.53, "HISS": 0.63, "r²SCAN": 0.95}], "agreement": {"margin": 0.05, "all methods": {"on_each_member's_sign": {"agree": 9, "disagree": 0}, "on_each_pair's_order": {"agree": 36, "disagree": 0}}, "HISS against HSE06": {"on_each_member's_sign": {"agree": 9, "disagree": 0}, "on_each_pair's_order": {"agree": 36, "disagree": 0}, "mean_difference": 0.0956, "mean_absolute_difference_as_percent_of_the_mean_size": 4.5, "mean_absolute_difference_in_changes_between_members_as_percent_of_their_mean_size": 4.5}, "r²SCAN against HSE06": {"on_each_member's_sign": {"agree": 9, "disagree": 0}, "on_each_pair's_order": {"agree": 36, "disagree": 0}, "mean_difference": 0.439, "mean_absolute_difference_as_percent_of_the_mean_size": 19.9, "mean_absolute_difference_in_changes_between_members_as_percent_of_their_mean_size": 9.4}}}, {"quantity": "the energy that passivation takes up, in eV, with atoms exchanged with their elements and the Fermi level at mid-gap in Al₀.₂₅Ga₀.₇₅N", "methods_and_checks": ["Plane-wave PAW DFT, with waves that fade out about a cutoff of 510 eV and end at 561, the one k-point (¼, ¼, ¼) and 0.01 eV of Gaussian smearing. The meta-GGA r²SCAN and the screened hybrid HSE06 each relaxed all the atoms, at a fixed lattice. The learned potential PET-MAD proposed the forms. Each defect is in its lowest held charge, and a group such as OH is whole unless a note says otherwise. A layer's band edges are calculated apart, in the same functional on a k-mesh, and lined up by the potential at its inner atoms. They are the bulk material's, and lack a thin layer's confinement, though a monolayer's are those of the lone sheet. A crystal's have r²SCAN's shift from spin–orbit coupling, which nothing else has, and a glass's lie in the tails of its bands. Against 10 measured activation energies of H₂'s reaction with dangling bonds and of the H's loss, with zero-point terms, HSE06 was 0.35 eV off on average (16% of their size). That missed our marks, but beat predicting no change between like cases. The others' mean misses were: HISS 0.36 eV (17%), r²SCAN 0.39 eV (18%). At the Si and Ge of a channel, its barriers counted from H₂ in the gas were on average 0.33 eV too low (21%), and its energies to free an H atom 0.48 eV too high (18%). Some of the measured barriers count from H₂ dissolved in the oxide, which could move that first error by 0.1 eV (6%) either way. Those are all in Si, SiGe, SiC or SiO₂, and no other material's, passivant's or step's energy was checked. r²SCAN's anharmonic X–H stretches were on average 2.6% from 12 measured ones, some of them on free surfaces. That failed our check, as it did no better between like cases than predicting no change. Against 10 measured levels of dangling bonds at Si and SiC under SiO₂, HSE06 was 0.58 eV off on average (28% of the gap). That failed our check, as it did no better between like cases than predicting no change. On Si its +1/0 levels were on average 0.31 eV too low (28%), and its 0/−1 levels 0.13 eV too high (12%). On SiC those of a C adatom over a second-layer C, which may not be the measured centre, were 2.01 eV too high (62%). On the hollow site, which was tried afterwards, its +1/0 level was 0.43 eV too low (13%), and its 0/−1 level 0.92 eV too high (28%). Against 46 measured levels of main-group defects in bulk crystals, placed in the middle of such stacks' channels, HSE06 gave a value for 43, and was 0.13 eV off on average (7% of the gap). That missed our marks, but beat predicting no change between like cases. Against 24 measured levels of transition metals placed likewise, HSE06 was 0.18 eV off on average (13% of the gap). That passed our check. Against 9 measured levels in insulators, which are less surely assigned, HSE06 gave a value for 7, and was 0.54 eV off on average (8% of the insulator's calculated gap), mostly too low. That missed our marks, but beat predicting no change between like cases. Against 36 measured valence offsets at insulators, HSE06 was 0.73 eV off on average (36% of their size), mostly too low. That missed our marks, but beat predicting no change between like cases. HSE06's isotropic hyperfine couplings were a median of 22% from 9 measured ones. That missed our marks, but beat predicting no change between like cases. For Al₂O₃ on Al₀.₂₅Ga₀.₇₅N(0001), the HSE06 barrier for holes from Al₀.₂₅Ga₀.₇₅N into amorphous Al₂O₃, at its (0001) face, is 0.77 eV (77%) under the median of 2 laboratories' measurements. For Al₂O₃ on Al₀.₂₅Ga₀.₇₅N(0001), the HSE06 barrier for electrons from Al₀.₂₅Ga₀.₇₅N into amorphous Al₂O₃, at its (0001) face, is 0.64 eV (30%) under one laboratory's measurement. On Al₂O₃ on Al₀.₂₅Ga₀.₇₅N(0001): The disorder of so small a cell leaves a built-in field of about 0.6 V/nm in the film, in HSE06, which shifts its levels with depth. The Al₂O₃ has partly ordered, following the crystal, with its O in five planes, so it is no true glass, though its band edges are taken as the glass's."], "members": [{"member": "Br", "note": "At mid-gap HSE06 has the charge +1 when bare, and 0 with the passivant. The stack was built round an H atom at this site, so a larger passivant may have less room than one that was there as the insulator grew. In HSE06 the passivant isn't only a cap, as it also bonds to other atoms: in charge +2, Al271 and O272. Such a charge's energies aren't those of one bond.", "HSE06": 0.47, "HISS": 0.27, "r²SCAN": 0.02}, {"member": "Cl", "note": "At mid-gap HSE06 has the charge +1 when bare, and 0 with the passivant. The stack was built round an H atom at this site, so a larger passivant may have less room than one that was there as the insulator grew. In HSE06 the passivant isn't only a cap, as it also bonds to other atoms: in charge +2, N135. Such a charge's energies aren't those of one bond.", "HSE06": -0.47, "HISS": -0.69, "r²SCAN": -0.93}, {"member": "F", "note": "At mid-gap HSE06 has the charge +1 when bare, and 0 with the passivant. The stack was built round an H atom at this site, so a larger passivant may have less room than one that was there as the insulator grew. In HSE06 the passivant isn't only a cap, as it also bonds to other atoms: in charge 0, Al199. Such a charge's energies aren't those of one bond.", "HSE06": -3.54, "HISS": -3.85, "r²SCAN": -3.94}, {"member": "H", "note": "At mid-gap HSE06 has the charge +1 when bare, and 0 with the passivant. In HSE06's charge +2 the passivant has left the defect's own atoms, and bonds to O272. In HSE06's charge +1 the passivant has left the defect's own atoms, and bonds to O272. With the passivant: In HSE06's charge +2 and +1 every held start rebonded, so that the defect left the site at which it was made, or spread into the glass. A level to a charge that stayed includes that rearrangement, which needn't be undone when the carrier returns. With the passivant: In HSE06's charge +2 and +1 one of the stack's own H atoms has left its bond (Ga144–H159), which makes another defect. Its energy and levels include that reaction.", "HSE06": 0.18, "HISS": 0.09, "r²SCAN": -0.07}, {"member": "Mg in place of the Ga", "note": "At mid-gap HSE06 has the charge +1 when bare, and 0 with the passivant.", "HSE06": -0.77, "HISS": -0.9, "r²SCAN": -1.07}, {"member": "NH₂", "note": "At mid-gap HSE06 has the charge +1 when bare, and 0 with the passivant. The stack was built round an H atom at this site, so a larger passivant may have less room than one that was there as the insulator grew. In HSE06 the passivant isn't only a cap, as it also bonds to other atoms: in charge +2, O272; in charge 0, Al199. Such a charge's energies aren't those of one bond.", "HSE06": -0.51, "HISS": -0.75, "r²SCAN": -0.86}, {"member": "O", "note": "At mid-gap HSE06 has the charge +1 when bare, and −1 with the passivant. The stack was built round an H atom at this site, so a larger passivant may have less room than one that was there as the insulator grew. In HSE06 the passivant isn't only a cap, as it also bonds to other atoms: in charge +1, N135; in charge 0, Al199; in charge −1, Al148 and Al199. Such a charge's energies aren't those of one bond.", "HSE06": -1.04, "HISS": -1.2, "r²SCAN": -1.68}, {"member": "OH", "note": "At mid-gap HSE06 has the charge +1 when bare, and 0 with the passivant. The stack was built round an H atom at this site, so a larger passivant may have less room than one that was there as the insulator grew. In HSE06 the passivant isn't only a cap, as it also bonds to other atoms: in charge 0, Al199. Such a charge's energies aren't those of one bond.", "HSE06": -2.8, "HISS": -3.11, "r²SCAN": -3.16}, {"member": "S", "note": "At mid-gap HSE06 has the charge +1 when bare, and +1 with the passivant. The stack was built round an H atom at this site, so a larger passivant may have less room than one that was there as the insulator grew. In HSE06 the passivant isn't only a cap, as it also bonds to other atoms: in charge +2, O162; in charge +1, Al271 and O272; in charge 0, Al271; in charge −1, Al199 and Al271. Such a charge's energies aren't those of one bond. In HSE06's charge +5 the passivant has left the defect's own atoms, and bonds to O162, O165 and O256. In HSE06's charge +4 the passivant has left the defect's own atoms, and bonds to O162, O165 and O256. In HSE06's charge +3 the passivant has left the defect's own atoms, and bonds to O162 and O165. With the passivant: In HSE06's charge +5, +4 and +3 every held start rebonded, so that the defect left the site at which it was made, or spread into the glass. A level to a charge that stayed includes that rearrangement, which needn't be undone when the carrier returns. ", "HSE06": 1.3, "HISS": 1.13, "r²SCAN": 1.11}, {"member": "SH", "note": "At mid-gap HSE06 has the charge +1 when bare, and 0 with the passivant. The stack was built round an H atom at this site, so a larger passivant may have less room than one that was there as the insulator grew. In HSE06 the passivant isn't only a cap, as it also bonds to other atoms: in charge +2, O272; in charge +1, Al271. Such a charge's energies aren't those of one bond. In HSE06's charge +1 the group has come apart, as H287 has left it. With the passivant: In HSE06's charge +1 every held start rebonded, so that the defect left the site at which it was made, or spread into the glass. A level to a charge that stayed includes that rearrangement, which needn't be undone when the carrier returns. With the passivant: In r²SCAN charge +2 lies 1.09 eV lower, by its relaxation alone, once the defect has moved to a site nearby, which isn't counted here. With the passivant: In r²SCAN charge +1 lies 0.43 eV lower, by its relaxation alone, once the defect has moved to a site nearby, which isn't counted here. With the passivant: In charge +1 the atoms ended in different forms in HSE06 and r²SCAN, so part of their difference is one of structure.", "HSE06": 0.82, "HISS": 0.61, "r²SCAN": 0.49}, {"member": "Si in place of the Ga", "note": "At mid-gap HSE06 has the charge +1 when bare, and +2 with the passivant. With the passivant: In HSE06's charge +2 every held start rebonded, so that the defect left the site at which it was made, or spread into the glass. A level to a charge that stayed includes that rearrangement, which needn't be undone when the carrier returns.", "HSE06": -0.35, "HISS": -0.33, "r²SCAN": -0.14}, {"member": "Zn in place of the Ga", "note": "At mid-gap HSE06 has the charge +1 when bare, and 0 with the passivant.", "HSE06": 0.43, "HISS": 0.41, "r²SCAN": 0.27}], "agreement": {"margin": 0.05, "all methods": {"on_each_member's_sign": {"agree": 10, "disagree": 1, "too_close_to_tell": 1}, "on_each_pair's_order": {"agree": 64, "disagree": 1, "too_close_to_tell": 1}}, "HISS against HSE06": {"on_each_member's_sign": {"agree": 12, "disagree": 0}, "on_each_pair's_order": {"agree": 64, "disagree": 0, "too_close_to_tell": 2}, "mean_difference": -0.17, "mean_absolute_difference_as_percent_of_the_mean_size": 16.4, "mean_absolute_difference_in_changes_between_members_as_percent_of_their_mean_size": 7.6}, "r²SCAN against HSE06": {"on_each_member's_sign": {"agree": 10, "disagree": 1, "too_close_to_tell": 1}, "on_each_pair's_order": {"agree": 64, "disagree": 0, "too_close_to_tell": 2}, "mean_difference": -0.307, "mean_absolute_difference_as_percent_of_the_mean_size": 32.3, "mean_absolute_difference_in_changes_between_members_as_percent_of_their_mean_size": 14.2}}}, {"quantity": "the level +2/+1 with the passivant, in eV over the valence edge of Al₀.₂₅Ga₀.₇₅N", "methods_and_checks": ["Plane-wave PAW DFT, with waves that fade out about a cutoff of 510 eV and end at 561, the one k-point (¼, ¼, ¼) and 0.01 eV of Gaussian smearing. The meta-GGA r²SCAN and the screened hybrid HSE06 each relaxed all the atoms, at a fixed lattice. The learned potential PET-MAD proposed the forms. Each defect is in its lowest held charge, and a group such as OH is whole unless a note says otherwise. A layer's band edges are calculated apart, in the same functional on a k-mesh, and lined up by the potential at its inner atoms. They are the bulk material's, and lack a thin layer's confinement, though a monolayer's are those of the lone sheet. A crystal's have r²SCAN's shift from spin–orbit coupling, which nothing else has, and a glass's lie in the tails of its bands. Against 10 measured activation energies of H₂'s reaction with dangling bonds and of the H's loss, with zero-point terms, HSE06 was 0.35 eV off on average (16% of their size). That missed our marks, but beat predicting no change between like cases. The others' mean misses were: HISS 0.36 eV (17%), r²SCAN 0.39 eV (18%). At the Si and Ge of a channel, its barriers counted from H₂ in the gas were on average 0.33 eV too low (21%), and its energies to free an H atom 0.48 eV too high (18%). Some of the measured barriers count from H₂ dissolved in the oxide, which could move that first error by 0.1 eV (6%) either way. Those are all in Si, SiGe, SiC or SiO₂, and no other material's, passivant's or step's energy was checked. r²SCAN's anharmonic X–H stretches were on average 2.6% from 12 measured ones, some of them on free surfaces. That failed our check, as it did no better between like cases than predicting no change. Against 10 measured levels of dangling bonds at Si and SiC under SiO₂, HSE06 was 0.58 eV off on average (28% of the gap). That failed our check, as it did no better between like cases than predicting no change. On Si its +1/0 levels were on average 0.31 eV too low (28%), and its 0/−1 levels 0.13 eV too high (12%). On SiC those of a C adatom over a second-layer C, which may not be the measured centre, were 2.01 eV too high (62%). On the hollow site, which was tried afterwards, its +1/0 level was 0.43 eV too low (13%), and its 0/−1 level 0.92 eV too high (28%). Against 46 measured levels of main-group defects in bulk crystals, placed in the middle of such stacks' channels, HSE06 gave a value for 43, and was 0.13 eV off on average (7% of the gap). That missed our marks, but beat predicting no change between like cases. Against 24 measured levels of transition metals placed likewise, HSE06 was 0.18 eV off on average (13% of the gap). That passed our check. Against 9 measured levels in insulators, which are less surely assigned, HSE06 gave a value for 7, and was 0.54 eV off on average (8% of the insulator's calculated gap), mostly too low. That missed our marks, but beat predicting no change between like cases. Against 36 measured valence offsets at insulators, HSE06 was 0.73 eV off on average (36% of their size), mostly too low. That missed our marks, but beat predicting no change between like cases. HSE06's isotropic hyperfine couplings were a median of 22% from 9 measured ones. That missed our marks, but beat predicting no change between like cases. For Al₂O₃ on Al₀.₂₅Ga₀.₇₅N(0001), the HSE06 barrier for holes from Al₀.₂₅Ga₀.₇₅N into amorphous Al₂O₃, at its (0001) face, is 0.77 eV (77%) under the median of 2 laboratories' measurements. For Al₂O₃ on Al₀.₂₅Ga₀.₇₅N(0001), the HSE06 barrier for electrons from Al₀.₂₅Ga₀.₇₅N into amorphous Al₂O₃, at its (0001) face, is 0.64 eV (30%) under one laboratory's measurement. On Al₂O₃ on Al₀.₂₅Ga₀.₇₅N(0001): The disorder of so small a cell leaves a built-in field of about 0.6 V/nm in the film, in HSE06, which shifts its levels with depth. The Al₂O₃ has partly ordered, following the crystal, with its O in five planes, so it is no true glass, though its band edges are taken as the glass's."], "members": [{"member": "Br", "note": "The stack was built round an H atom at this site, so a larger passivant may have less room than one that was there as the insulator grew. In HSE06 the passivant isn't only a cap, as it also bonds to other atoms: in charge +2, Al271 and O272. Such a charge's energies aren't those of one bond.", "HSE06": 0.48, "HISS": 0.88, "TASK": -0.34, "r²SCAN": -0.19}, {"member": "Cl", "note": "In HSE06 these two charges are never the lowest together. The stack was built round an H atom at this site, so a larger passivant may have less room than one that was there as the insulator grew. In HSE06 the passivant isn't only a cap, as it also bonds to other atoms: in charge +2, N135. Such a charge's energies aren't those of one bond.", "HSE06": 0.18, "HISS": 0.58, "TASK": -0.62}, {"member": "H", "note": "In HSE06 these two charges are never the lowest together. In HSE06's charge +2 the passivant has left the defect's own atoms, and bonds to O272. In HSE06's charge +1 the passivant has left the defect's own atoms, and bonds to O272. With the passivant: In HSE06's charge +2 and +1 every held start rebonded, so that the defect left the site at which it was made, or spread into the glass. A level to a charge that stayed includes that rearrangement, which needn't be undone when the carrier returns. With the passivant: In HSE06's charge +2 and +1 one of the stack's own H atoms has left its bond (Ga144–H159), which makes another defect. Its energy and levels include that reaction.", "HSE06": 2.28, "HISS": 2.76, "TASK": 1.85, "r²SCAN": 1.59}, {"member": "NH₂", "note": "In HSE06 these two charges are never the lowest together. The stack was built round an H atom at this site, so a larger passivant may have less room than one that was there as the insulator grew. In HSE06 the passivant isn't only a cap, as it also bonds to other atoms: in charge +2, O272; in charge 0, Al199. Such a charge's energies aren't those of one bond.", "HSE06": 0.74, "HISS": 1.11, "TASK": -0.22, "r²SCAN": -0.1}, {"member": "S", "note": "In HSE06 these two charges are never the lowest together. The stack was built round an H atom at this site, so a larger passivant may have less room than one that was there as the insulator grew. In HSE06 the passivant isn't only a cap, as it also bonds to other atoms: in charge +2, O162; in charge +1, Al271 and O272; in charge 0, Al271; in charge −1, Al199 and Al271. Such a charge's energies aren't those of one bond. In HSE06's charge +5 the passivant has left the defect's own atoms, and bonds to O162, O165 and O256. In HSE06's charge +4 the passivant has left the defect's own atoms, and bonds to O162, O165 and O256. In HSE06's charge +3 the passivant has left the defect's own atoms, and bonds to O162 and O165. With the passivant: In HSE06's charge +5, +4 and +3 every held start rebonded, so that the defect left the site at which it was made, or spread into the glass. A level to a charge that stayed includes that rearrangement, which needn't be undone when the carrier returns. ", "HSE06": -0.28, "HISS": 0.0, "TASK": -0.86, "r²SCAN": -0.78}, {"member": "SH", "note": "The stack was built round an H atom at this site, so a larger passivant may have less room than one that was there as the insulator grew. In HSE06 the passivant isn't only a cap, as it also bonds to other atoms: in charge +2, O272; in charge +1, Al271. Such a charge's energies aren't those of one bond. In HSE06's charge +1 the group has come apart, as H287 has left it. With the passivant: In HSE06's charge +1 every held start rebonded, so that the defect left the site at which it was made, or spread into the glass. A level to a charge that stayed includes that rearrangement, which needn't be undone when the carrier returns. With the passivant: In r²SCAN charge +2 lies 1.09 eV lower, by its relaxation alone, once the defect has moved to a site nearby, which isn't counted here. With the passivant: In r²SCAN charge +1 lies 0.43 eV lower, by its relaxation alone, once the defect has moved to a site nearby, which isn't counted here. With the passivant: In charge +1 the atoms ended in different forms in HSE06 and r²SCAN, so part of their difference is one of structure.", "HSE06": 0.65, "HISS": 1.11, "TASK": -0.01, "r²SCAN": 0.43}, {"member": "Si in place of the Ga", "note": "With the passivant: In HSE06's charge +2 every held start rebonded, so that the defect left the site at which it was made, or spread into the glass. A level to a charge that stayed includes that rearrangement, which needn't be undone when the carrier returns.", "HSE06": 2.35, "HISS": 2.81, "TASK": 1.91, "r²SCAN": 1.62}], "agreement": {"margin": 0.05, "HISS against HSE06": {"on_each_member's_sign": {"agree": 6, "disagree": 0, "too_close_to_tell": 1}, "on_each_pair's_order": {"agree": 19, "disagree": 0, "too_close_to_tell": 2}, "mean_difference": 0.407, "mean_absolute_difference_as_percent_of_the_mean_size": 40.9, "mean_absolute_difference_in_changes_between_members_as_percent_of_their_mean_size": 6.8}, "TASK against HSE06": {"on_each_member's_sign": {"agree": 3, "disagree": 3, "too_close_to_tell": 1}, "on_each_pair's_order": {"agree": 20, "disagree": 1}, "mean_difference": -0.67, "mean_absolute_difference_as_percent_of_the_mean_size": 67.4, "mean_absolute_difference_in_changes_between_members_as_percent_of_their_mean_size": 20.8}, "r²SCAN against HSE06": {"on_each_member's_sign": {"agree": 4, "disagree": 2}, "on_each_pair's_order": {"agree": 13, "disagree": 1, "too_close_to_tell": 1}, "mean_difference": -0.608, "mean_absolute_difference_as_percent_of_the_mean_size": 53.8, "mean_absolute_difference_in_changes_between_members_as_percent_of_their_mean_size": 20.4}}}, {"quantity": "the level +1/0 with the passivant, in eV over the valence edge of Al₀.₂₅Ga₀.₇₅N", "methods_and_checks": ["Plane-wave PAW DFT, with waves that fade out about a cutoff of 510 eV and end at 561, the one k-point (¼, ¼, ¼) and 0.01 eV of Gaussian smearing. The meta-GGA r²SCAN and the screened hybrid HSE06 each relaxed all the atoms, at a fixed lattice. The learned potential PET-MAD proposed the forms. Each defect is in its lowest held charge, and a group such as OH is whole unless a note says otherwise. A layer's band edges are calculated apart, in the same functional on a k-mesh, and lined up by the potential at its inner atoms. They are the bulk material's, and lack a thin layer's confinement, though a monolayer's are those of the lone sheet. A crystal's have r²SCAN's shift from spin–orbit coupling, which nothing else has, and a glass's lie in the tails of its bands. Against 10 measured activation energies of H₂'s reaction with dangling bonds and of the H's loss, with zero-point terms, HSE06 was 0.35 eV off on average (16% of their size). That missed our marks, but beat predicting no change between like cases. The others' mean misses were: HISS 0.36 eV (17%), r²SCAN 0.39 eV (18%). At the Si and Ge of a channel, its barriers counted from H₂ in the gas were on average 0.33 eV too low (21%), and its energies to free an H atom 0.48 eV too high (18%). Some of the measured barriers count from H₂ dissolved in the oxide, which could move that first error by 0.1 eV (6%) either way. Those are all in Si, SiGe, SiC or SiO₂, and no other material's, passivant's or step's energy was checked. r²SCAN's anharmonic X–H stretches were on average 2.6% from 12 measured ones, some of them on free surfaces. That failed our check, as it did no better between like cases than predicting no change. Against 10 measured levels of dangling bonds at Si and SiC under SiO₂, HSE06 was 0.58 eV off on average (28% of the gap). That failed our check, as it did no better between like cases than predicting no change. On Si its +1/0 levels were on average 0.31 eV too low (28%), and its 0/−1 levels 0.13 eV too high (12%). On SiC those of a C adatom over a second-layer C, which may not be the measured centre, were 2.01 eV too high (62%). On the hollow site, which was tried afterwards, its +1/0 level was 0.43 eV too low (13%), and its 0/−1 level 0.92 eV too high (28%). Against 46 measured levels of main-group defects in bulk crystals, placed in the middle of such stacks' channels, HSE06 gave a value for 43, and was 0.13 eV off on average (7% of the gap). That missed our marks, but beat predicting no change between like cases. Against 24 measured levels of transition metals placed likewise, HSE06 was 0.18 eV off on average (13% of the gap). That passed our check. Against 9 measured levels in insulators, which are less surely assigned, HSE06 gave a value for 7, and was 0.54 eV off on average (8% of the insulator's calculated gap), mostly too low. That missed our marks, but beat predicting no change between like cases. Against 36 measured valence offsets at insulators, HSE06 was 0.73 eV off on average (36% of their size), mostly too low. That missed our marks, but beat predicting no change between like cases. HSE06's isotropic hyperfine couplings were a median of 22% from 9 measured ones. That missed our marks, but beat predicting no change between like cases. For Al₂O₃ on Al₀.₂₅Ga₀.₇₅N(0001), the HSE06 barrier for holes from Al₀.₂₅Ga₀.₇₅N into amorphous Al₂O₃, at its (0001) face, is 0.77 eV (77%) under the median of 2 laboratories' measurements. For Al₂O₃ on Al₀.₂₅Ga₀.₇₅N(0001), the HSE06 barrier for electrons from Al₀.₂₅Ga₀.₇₅N into amorphous Al₂O₃, at its (0001) face, is 0.64 eV (30%) under one laboratory's measurement. On Al₂O₃ on Al₀.₂₅Ga₀.₇₅N(0001): The disorder of so small a cell leaves a built-in field of about 0.6 V/nm in the film, in HSE06, which shifts its levels with depth. The Al₂O₃ has partly ordered, following the crystal, with its O in five planes, so it is no true glass, though its band edges are taken as the glass's."], "members": [{"member": "Br", "note": "The stack was built round an H atom at this site, so a larger passivant may have less room than one that was there as the insulator grew. In HSE06 the passivant isn't only a cap, as it also bonds to other atoms: in charge +2, Al271 and O272. Such a charge's energies aren't those of one bond.", "HSE06": 0.56, "HISS": 0.83, "TASK": -0.09, "r²SCAN": 0.1}, {"member": "Cl", "note": "In HSE06 these two charges are never the lowest together. The stack was built round an H atom at this site, so a larger passivant may have less room than one that was there as the insulator grew. In HSE06 the passivant isn't only a cap, as it also bonds to other atoms: in charge +2, N135. Such a charge's energies aren't those of one bond.", "HSE06": 0.13, "HISS": 0.36, "TASK": -0.52}, {"member": "H", "note": "In HSE06 these two charges are never the lowest together. In HSE06's charge +2 the passivant has left the defect's own atoms, and bonds to O272. In HSE06's charge +1 the passivant has left the defect's own atoms, and bonds to O272. With the passivant: In HSE06's charge +2 and +1 every held start rebonded, so that the defect left the site at which it was made, or spread into the glass. A level to a charge that stayed includes that rearrangement, which needn't be undone when the carrier returns. With the passivant: In HSE06's charge +2 and +1 one of the stack's own H atoms has left its bond (Ga144–H159), which makes another defect. Its energy and levels include that reaction.", "HSE06": 0.75, "HISS": 1.08, "TASK": -0.01, "r²SCAN": 0.14}, {"member": "NH₂", "note": "In HSE06 these two charges are never the lowest together. The stack was built round an H atom at this site, so a larger passivant may have less room than one that was there as the insulator grew. In HSE06 the passivant isn't only a cap, as it also bonds to other atoms: in charge +2, O272; in charge 0, Al199. Such a charge's energies aren't those of one bond.", "HSE06": 0.69, "HISS": 1.07, "TASK": 0.03, "r²SCAN": 0.24}, {"member": "O", "note": "The stack was built round an H atom at this site, so a larger passivant may have less room than one that was there as the insulator grew. In HSE06 the passivant isn't only a cap, as it also bonds to other atoms: in charge +1, N135; in charge 0, Al199; in charge −1, Al148 and Al199. Such a charge's energies aren't those of one bond.", "HSE06": 0.88, "HISS": 1.33, "TASK": 0.09, "r²SCAN": 0.08}, {"member": "S", "note": "In HSE06 these two charges are never the lowest together. The stack was built round an H atom at this site, so a larger passivant may have less room than one that was there as the insulator grew. In HSE06 the passivant isn't only a cap, as it also bonds to other atoms: in charge +2, O162; in charge +1, Al271 and O272; in charge 0, Al271; in charge −1, Al199 and Al271. Such a charge's energies aren't those of one bond. In HSE06's charge +5 the passivant has left the defect's own atoms, and bonds to O162, O165 and O256. In HSE06's charge +4 the passivant has left the defect's own atoms, and bonds to O162, O165 and O256. In HSE06's charge +3 the passivant has left the defect's own atoms, and bonds to O162 and O165. With the passivant: In HSE06's charge +5, +4 and +3 every held start rebonded, so that the defect left the site at which it was made, or spread into the glass. A level to a charge that stayed includes that rearrangement, which needn't be undone when the carrier returns. ", "HSE06": 2.29, "HISS": 2.76, "TASK": 1.56, "r²SCAN": 1.54}, {"member": "SH", "note": "The stack was built round an H atom at this site, so a larger passivant may have less room than one that was there as the insulator grew. In HSE06 the passivant isn't only a cap, as it also bonds to other atoms: in charge +2, O272; in charge +1, Al271. Such a charge's energies aren't those of one bond. In HSE06's charge +1 the group has come apart, as H287 has left it. With the passivant: In HSE06's charge +1 every held start rebonded, so that the defect left the site at which it was made, or spread into the glass. A level to a charge that stayed includes that rearrangement, which needn't be undone when the carrier returns. With the passivant: In r²SCAN charge +2 lies 1.09 eV lower, by its relaxation alone, once the defect has moved to a site nearby, which isn't counted here. With the passivant: In r²SCAN charge +1 lies 0.43 eV lower, by its relaxation alone, once the defect has moved to a site nearby, which isn't counted here. With the passivant: In charge +1 the atoms ended in different forms in HSE06 and r²SCAN, so part of their difference is one of structure.", "HSE06": 1.47, "HISS": 1.83, "TASK": 0.77, "r²SCAN": 0.48}, {"member": "Si in place of the Ga", "note": "With the passivant: In HSE06's charge +2 every held start rebonded, so that the defect left the site at which it was made, or spread into the glass. A level to a charge that stayed includes that rearrangement, which needn't be undone when the carrier returns.", "HSE06": 2.68, "HISS": 3.25, "TASK": 2.49, "r²SCAN": 2.16}], "agreement": {"margin": 0.05, "HISS against HSE06": {"on_each_member's_sign": {"agree": 8, "disagree": 0}, "on_each_pair's_order": {"agree": 27, "disagree": 0, "too_close_to_tell": 1}, "mean_difference": 0.382, "mean_absolute_difference_as_percent_of_the_mean_size": 32.4, "mean_absolute_difference_in_changes_between_members_as_percent_of_their_mean_size": 13.0}, "TASK against HSE06": {"on_each_member's_sign": {"agree": 4, "disagree": 2, "too_close_to_tell": 2}, "on_each_pair's_order": {"agree": 27, "disagree": 0, "too_close_to_tell": 1}, "mean_difference": -0.641, "mean_absolute_difference_as_percent_of_the_mean_size": 54.3, "mean_absolute_difference_in_changes_between_members_as_percent_of_their_mean_size": 17.4}, "r²SCAN against HSE06": {"on_each_member's_sign": {"agree": 7, "disagree": 0}, "on_each_pair's_order": {"agree": 16, "disagree": 3, "too_close_to_tell": 2}, "mean_difference": -0.654, "mean_absolute_difference_as_percent_of_the_mean_size": 49.1, "mean_absolute_difference_in_changes_between_members_as_percent_of_their_mean_size": 24.6}}}, {"quantity": "the level +2/0 with the passivant, in eV over the valence edge of Al₀.₂₅Ga₀.₇₅N", "methods_and_checks": ["Plane-wave PAW DFT, with waves that fade out about a cutoff of 510 eV and end at 561, the one k-point (¼, ¼, ¼) and 0.01 eV of Gaussian smearing. The meta-GGA r²SCAN and the screened hybrid HSE06 each relaxed all the atoms, at a fixed lattice. The learned potential PET-MAD proposed the forms. Each defect is in its lowest held charge, and a group such as OH is whole unless a note says otherwise. A layer's band edges are calculated apart, in the same functional on a k-mesh, and lined up by the potential at its inner atoms. They are the bulk material's, and lack a thin layer's confinement, though a monolayer's are those of the lone sheet. A crystal's have r²SCAN's shift from spin–orbit coupling, which nothing else has, and a glass's lie in the tails of its bands. Against 10 measured activation energies of H₂'s reaction with dangling bonds and of the H's loss, with zero-point terms, HSE06 was 0.35 eV off on average (16% of their size). That missed our marks, but beat predicting no change between like cases. The others' mean misses were: HISS 0.36 eV (17%), r²SCAN 0.39 eV (18%). At the Si and Ge of a channel, its barriers counted from H₂ in the gas were on average 0.33 eV too low (21%), and its energies to free an H atom 0.48 eV too high (18%). Some of the measured barriers count from H₂ dissolved in the oxide, which could move that first error by 0.1 eV (6%) either way. Those are all in Si, SiGe, SiC or SiO₂, and no other material's, passivant's or step's energy was checked. r²SCAN's anharmonic X–H stretches were on average 2.6% from 12 measured ones, some of them on free surfaces. That failed our check, as it did no better between like cases than predicting no change. Against 10 measured levels of dangling bonds at Si and SiC under SiO₂, HSE06 was 0.58 eV off on average (28% of the gap). That failed our check, as it did no better between like cases than predicting no change. On Si its +1/0 levels were on average 0.31 eV too low (28%), and its 0/−1 levels 0.13 eV too high (12%). On SiC those of a C adatom over a second-layer C, which may not be the measured centre, were 2.01 eV too high (62%). On the hollow site, which was tried afterwards, its +1/0 level was 0.43 eV too low (13%), and its 0/−1 level 0.92 eV too high (28%). Against 46 measured levels of main-group defects in bulk crystals, placed in the middle of such stacks' channels, HSE06 gave a value for 43, and was 0.13 eV off on average (7% of the gap). That missed our marks, but beat predicting no change between like cases. Against 24 measured levels of transition metals placed likewise, HSE06 was 0.18 eV off on average (13% of the gap). That passed our check. Against 9 measured levels in insulators, which are less surely assigned, HSE06 gave a value for 7, and was 0.54 eV off on average (8% of the insulator's calculated gap), mostly too low. That missed our marks, but beat predicting no change between like cases. Against 36 measured valence offsets at insulators, HSE06 was 0.73 eV off on average (36% of their size), mostly too low. That missed our marks, but beat predicting no change between like cases. HSE06's isotropic hyperfine couplings were a median of 22% from 9 measured ones. That missed our marks, but beat predicting no change between like cases. For Al₂O₃ on Al₀.₂₅Ga₀.₇₅N(0001), the HSE06 barrier for holes from Al₀.₂₅Ga₀.₇₅N into amorphous Al₂O₃, at its (0001) face, is 0.77 eV (77%) under the median of 2 laboratories' measurements. For Al₂O₃ on Al₀.₂₅Ga₀.₇₅N(0001), the HSE06 barrier for electrons from Al₀.₂₅Ga₀.₇₅N into amorphous Al₂O₃, at its (0001) face, is 0.64 eV (30%) under one laboratory's measurement. On Al₂O₃ on Al₀.₂₅Ga₀.₇₅N(0001): The disorder of so small a cell leaves a built-in field of about 0.6 V/nm in the film, in HSE06, which shifts its levels with depth. The Al₂O₃ has partly ordered, following the crystal, with its O in five planes, so it is no true glass, though its band edges are taken as the glass's."], "members": [{"member": "Cl", "note": "The stack was built round an H atom at this site, so a larger passivant may have less room than one that was there as the insulator grew. In HSE06 the passivant isn't only a cap, as it also bonds to other atoms: in charge +2, N135. Such a charge's energies aren't those of one bond.", "HSE06": 0.15, "HISS": 0.47, "TASK": -0.57, "r²SCAN": -0.44}, {"member": "H", "note": "In HSE06's charge +2 the passivant has left the defect's own atoms, and bonds to O272. In HSE06's charge +1 the passivant has left the defect's own atoms, and bonds to O272. With the passivant: In HSE06's charge +2 and +1 every held start rebonded, so that the defect left the site at which it was made, or spread into the glass. A level to a charge that stayed includes that rearrangement, which needn't be undone when the carrier returns. With the passivant: In HSE06's charge +2 and +1 one of the stack's own H atoms has left its bond (Ga144–H159), which makes another defect. Its energy and levels include that reaction.", "HSE06": 1.51, "HISS": 1.92, "TASK": 0.92, "r²SCAN": 0.87}, {"member": "NH₂", "note": "The stack was built round an H atom at this site, so a larger passivant may have less room than one that was there as the insulator grew. In HSE06 the passivant isn't only a cap, as it also bonds to other atoms: in charge +2, O272; in charge 0, Al199. Such a charge's energies aren't those of one bond.", "HSE06": 0.71, "HISS": 1.09, "TASK": -0.09, "r²SCAN": 0.07}], "agreement": {"margin": 0.05, "HISS against HSE06": {"on_each_member's_sign": {"agree": 3, "disagree": 0}, "on_each_pair's_order": {"agree": 3, "disagree": 0}, "mean_difference": 0.37, "mean_absolute_difference_as_percent_of_the_mean_size": 46.8, "mean_absolute_difference_in_changes_between_members_as_percent_of_their_mean_size": 6.6}, "TASK against HSE06": {"on_each_member's_sign": {"agree": 1, "disagree": 2}, "on_each_pair's_order": {"agree": 3, "disagree": 0}, "mean_difference": -0.703, "mean_absolute_difference_as_percent_of_the_mean_size": 89.0, "mean_absolute_difference_in_changes_between_members_as_percent_of_their_mean_size": 15.4}, "r²SCAN against HSE06": {"on_each_member's_sign": {"agree": 2, "disagree": 1}, "on_each_pair's_order": {"agree": 3, "disagree": 0}, "mean_difference": -0.623, "mean_absolute_difference_as_percent_of_the_mean_size": 78.9, "mean_absolute_difference_in_changes_between_members_as_percent_of_their_mean_size": 3.7}}}, {"quantity": "the level 0/−1 with the passivant, in eV over the valence edge of Al₀.₂₅Ga₀.₇₅N", "methods_and_checks": ["Plane-wave PAW DFT, with waves that fade out about a cutoff of 510 eV and end at 561, the one k-point (¼, ¼, ¼) and 0.01 eV of Gaussian smearing. The meta-GGA r²SCAN and the screened hybrid HSE06 each relaxed all the atoms, at a fixed lattice. The learned potential PET-MAD proposed the forms. Each defect is in its lowest held charge, and a group such as OH is whole unless a note says otherwise. A layer's band edges are calculated apart, in the same functional on a k-mesh, and lined up by the potential at its inner atoms. They are the bulk material's, and lack a thin layer's confinement, though a monolayer's are those of the lone sheet. A crystal's have r²SCAN's shift from spin–orbit coupling, which nothing else has, and a glass's lie in the tails of its bands. Against 10 measured activation energies of H₂'s reaction with dangling bonds and of the H's loss, with zero-point terms, HSE06 was 0.35 eV off on average (16% of their size). That missed our marks, but beat predicting no change between like cases. The others' mean misses were: HISS 0.36 eV (17%), r²SCAN 0.39 eV (18%). At the Si and Ge of a channel, its barriers counted from H₂ in the gas were on average 0.33 eV too low (21%), and its energies to free an H atom 0.48 eV too high (18%). Some of the measured barriers count from H₂ dissolved in the oxide, which could move that first error by 0.1 eV (6%) either way. Those are all in Si, SiGe, SiC or SiO₂, and no other material's, passivant's or step's energy was checked. r²SCAN's anharmonic X–H stretches were on average 2.6% from 12 measured ones, some of them on free surfaces. That failed our check, as it did no better between like cases than predicting no change. Against 10 measured levels of dangling bonds at Si and SiC under SiO₂, HSE06 was 0.58 eV off on average (28% of the gap). That failed our check, as it did no better between like cases than predicting no change. On Si its +1/0 levels were on average 0.31 eV too low (28%), and its 0/−1 levels 0.13 eV too high (12%). On SiC those of a C adatom over a second-layer C, which may not be the measured centre, were 2.01 eV too high (62%). On the hollow site, which was tried afterwards, its +1/0 level was 0.43 eV too low (13%), and its 0/−1 level 0.92 eV too high (28%). Against 46 measured levels of main-group defects in bulk crystals, placed in the middle of such stacks' channels, HSE06 gave a value for 43, and was 0.13 eV off on average (7% of the gap). That missed our marks, but beat predicting no change between like cases. Against 24 measured levels of transition metals placed likewise, HSE06 was 0.18 eV off on average (13% of the gap). That passed our check. Against 9 measured levels in insulators, which are less surely assigned, HSE06 gave a value for 7, and was 0.54 eV off on average (8% of the insulator's calculated gap), mostly too low. That missed our marks, but beat predicting no change between like cases. Against 36 measured valence offsets at insulators, HSE06 was 0.73 eV off on average (36% of their size), mostly too low. That missed our marks, but beat predicting no change between like cases. HSE06's isotropic hyperfine couplings were a median of 22% from 9 measured ones. That missed our marks, but beat predicting no change between like cases. For Al₂O₃ on Al₀.₂₅Ga₀.₇₅N(0001), the HSE06 barrier for holes from Al₀.₂₅Ga₀.₇₅N into amorphous Al₂O₃, at its (0001) face, is 0.77 eV (77%) under the median of 2 laboratories' measurements. For Al₂O₃ on Al₀.₂₅Ga₀.₇₅N(0001), the HSE06 barrier for electrons from Al₀.₂₅Ga₀.₇₅N into amorphous Al₂O₃, at its (0001) face, is 0.64 eV (30%) under one laboratory's measurement. On Al₂O₃ on Al₀.₂₅Ga₀.₇₅N(0001): The disorder of so small a cell leaves a built-in field of about 0.6 V/nm in the film, in HSE06, which shifts its levels with depth. The Al₂O₃ has partly ordered, following the crystal, with its O in five planes, so it is no true glass, though its band edges are taken as the glass's."], "members": [{"member": "O", "note": "The stack was built round an H atom at this site, so a larger passivant may have less room than one that was there as the insulator grew. In HSE06 the passivant isn't only a cap, as it also bonds to other atoms: in charge +1, N135; in charge 0, Al199; in charge −1, Al148 and Al199. Such a charge's energies aren't those of one bond.", "HSE06": 1.02, "HISS": 1.43, "TASK": 0.49, "r²SCAN": 0.53}, {"member": "S", "note": "In HSE06 these two charges are never the lowest together. The stack was built round an H atom at this site, so a larger passivant may have less room than one that was there as the insulator grew. In HSE06 the passivant isn't only a cap, as it also bonds to other atoms: in charge +2, O162; in charge +1, Al271 and O272; in charge 0, Al271; in charge −1, Al199 and Al271. Such a charge's energies aren't those of one bond. In HSE06's charge +5 the passivant has left the defect's own atoms, and bonds to O162, O165 and O256. In HSE06's charge +4 the passivant has left the defect's own atoms, and bonds to O162, O165 and O256. In HSE06's charge +3 the passivant has left the defect's own atoms, and bonds to O162 and O165. With the passivant: In HSE06's charge +5, +4 and +3 every held start rebonded, so that the defect left the site at which it was made, or spread into the glass. A level to a charge that stayed includes that rearrangement, which needn't be undone when the carrier returns. ", "HSE06": 1.78, "HISS": 2.27, "TASK": 0.93, "r²SCAN": 1.24}], "agreement": {"margin": 0.05, "HISS against HSE06": {"on_each_member's_sign": {"agree": 2, "disagree": 0}, "on_each_pair's_order": {"agree": 1, "disagree": 0}, "mean_difference": 0.45, "mean_absolute_difference_as_percent_of_the_mean_size": 32.1, "mean_absolute_difference_in_changes_between_members_as_percent_of_their_mean_size": 10.5}, "TASK against HSE06": {"on_each_member's_sign": {"agree": 2, "disagree": 0}, "on_each_pair's_order": {"agree": 1, "disagree": 0}, "mean_difference": -0.69, "mean_absolute_difference_as_percent_of_the_mean_size": 49.3, "mean_absolute_difference_in_changes_between_members_as_percent_of_their_mean_size": 42.1}, "r²SCAN against HSE06": {"on_each_member's_sign": {"agree": 2, "disagree": 0}, "on_each_pair's_order": {"agree": 1, "disagree": 0}, "mean_difference": -0.515, "mean_absolute_difference_as_percent_of_the_mean_size": 36.8, "mean_absolute_difference_in_changes_between_members_as_percent_of_their_mean_size": 6.6}}}]}